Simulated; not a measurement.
{"guest": "N", "face": "tetragonal MoSi₂(110)", "about": "N on the face and between the atoms under it. That bears on whether it gathers at the face of a growing film of MoSi2, or is buried in it. The face was cut from the crystal with a = 3.22, c = 7.87 Å, with Mo and Si outermost.", "coverage": "1 N atom in the cell, or 1.9 on each nm²", "method": "Plane-wave PAW DFT in VASP 6.6.1, with its usual datasets at 450 eV. rev-vdW-DF2 made the structures, from the proposals of the learned potential PET-MAD. RPBE, BEEF-vdW and r²SCAN+rVV10 are single points on those, with all lengths scaled to each one's own lattice. The face is an ideal one, in a small cell with no other defect, and energies are electronic unless they say otherwise. The slab is Mo18Si36, 11.4 Å thick with its lowest 18 atoms held, in a cell of 0.54 nm² by 24.9 Å. Its k-mesh is 3×3 for structures and 5×5 for energies, which are extrapolated from a Gaussian smearing of 0.2 eV, and have a dipole correction. The slab's runs have no spin, and each state was tested for a magnet from one start in rev-vdW-DF2. Against rev-vdW-DF2's, lengths are +0.5% in RPBE, +0.0% in BEEF-vdW, -0.5% in r²SCAN+rVV10. A depth is measured from the surface that a ball of radius 4 Å traces as it rolls over the film's nuclei. An atom is on the face where that is negative, shallow down to 2.15 Å, and deep from there to 4.3 Å.", "search": "PET-MAD relaxed 117 starts of the atom, on the face and under it, and found 15 minima that leave the other atoms on their sites. DFT relaxed the lowest few of each zone, and also started in up to three shallow holes where PET-MAD has no minimum. A zone's state is the lowest that ended there. Any structure in which whole planes of the film had slid was set aside, even if lower, since these values are for the unfaulted film. PET-MAD then tried 0 bands between near minima, and 0 pushes of the atom. A top is the highest saddle that DFT converged on the lowest route that was found between two states, and was followed down on both sides. A route may begin at any site on the face whose depth is less than −0.8 Å, since moves along the face are taken to be easier. A lower state or route may exist, and a hop this near the face needn't have the bulk's barrier. Last, as a test, each buried state with a film atom over 0.6 Å off its clean site was shaken at random, by about 0.08 Å an atom, and relaxed again. One such shake can miss an unstable state.", "known_errors": ["Our check against measurements, mostly quoted ones, had only lone atoms in pure metals, with no halogen and only two on a lattice site. It added the interstitials' zero-point energies. For the deepest H's energy against the enthalpy of solution in the bulk, in 14 cases (H), rev-vdW-DF2 was off by a mean 0.11 eV (24% of their mean size), and by 21% in the changes between them, which met our mark. The first figure is 42% in RPBE, 52% in BEEF-vdW and 23% in r²SCAN+rVV10. For the face's state against the deepest, beside the enthalpy of segregation, in 15 cases (C, S, Si and H), rev-vdW-DF2 was off by a mean 0.29 eV (23% of their mean size), and by 56% in the changes between them, which missed our mark. The first figure is 25% in RPBE, 25% in BEEF-vdW and 30% in r²SCAN+rVV10. Those on a lattice site were off by 0.70 eV (50%) and 0.75 eV (79%), against measurements that we had marked beforehand as weak.", "For the barriers against measured ones, most of which are of diffusion in the bulk and were set beside the inner hop's, in 15 cases (C, H, N and O), rev-vdW-DF2 was off by a mean 0.24 eV (18% of their mean size), and by 34% in the changes between them, which missed our mark. The first figure is 17% in RPBE, 19% in BEEF-vdW and 19% in r²SCAN+rVV10.", "In random samples, the differences between a case's states and tops moved by a mean 0.01 eV (1% of their mean size) and at most 0.10 eV, in 174 cases, with two more k-points each way in rev-vdW-DF2. Lone atoms' formation energies then moved by a mean 0.01 eV (1% of their mean size) and at most 0.14 eV, in 171 cases. The Bader charges' grid wasn't tested.", "Our DFT code, a second code with its own datasets, differed on the energies between states and tops by a mean 0.02 eV (1% of their mean size) and at most 0.14 eV, in 122 cases, and in r²SCAN+rVV10 by a mean 0.02 eV (1% of their mean size) and at most 0.15 eV, in 122 cases. It didn't repeat the formation energies.", "On lattice sites, a larger slab moved those differences in rev-vdW-DF2 by a mean 0.11 eV (13% of their mean size) and at most 0.53 eV, in 18 cases, and the formation energies by a mean 0.09 eV (5% of their mean size) and at most 0.59 eV, in 20 cases.", "Between the atoms, a larger slab moved those differences in rev-vdW-DF2 by a mean 0.08 eV (4% of their mean size) and at most 0.37 eV, in 9 cases, and the formation energies by a mean 0.05 eV (4% of their mean size) and at most 0.20 eV, in 9 cases.", "With three times the starts, on the same potential, 1 of 119 states and 1 of 15 tops were new or over 0.05 eV lower."], "states": {"on the face": {"formation_energy_eV": {"from": "NH3 less 3/2 H2, in the gas", "rev-vdW-DF2": -0.44, "RPBE": -0.04, "BEEF-vdW": -0.35, "r²SCAN+rVV10": -0.46, "range": "0.42 eV, 130% of their mean size", "signs": "agree"}, "in_rev-vdW-DF2": {"depth_Å": -1.14, "height_over_the_clean_face's_outermost_atoms_Å": 0.82, "nearest_neighbours_Å": {"Si": [1.74, 1.74]}, "bader_charge_e": -1.92, "largest_move_of_a_film_atom_Å": 0.21, "strain_energy_of_the_film_without_its_guests_on_the_structures_mesh_eV": 0.34, "wavenumbers_cm-1": "197 495 763", "it_and_its_neighbours_Å": "N 0.00 0.00 0.82; Si -0.80 -1.29 -0.02; Si 0.80 1.29 -0.02"}}, "shallow": {"formation_energy_eV": {"from": "NH3 less 3/2 H2, in the gas", "rev-vdW-DF2": 1.54, "RPBE": 2.21, "BEEF-vdW": 1.87, "r²SCAN+rVV10": 1.97, "range": "0.67 eV, 35% of their mean size", "signs": "agree"}, "energy_over_that_on_the_face_eV": {"rev-vdW-DF2": 1.98, "RPBE": 2.24, "BEEF-vdW": 2.22, "r²SCAN+rVV10": 2.43, "range": "0.45 eV, 20% of their mean size", "signs": "agree"}, "in_rev-vdW-DF2": {"depth_Å": 0.54, "height_over_the_clean_face's_outermost_atoms_Å": -0.34, "nearest_neighbours_Å": {"Si": [1.77], "Mo": [2.2]}, "bader_charge_e": -1.51, "largest_move_of_a_film_atom_Å": 1.33, "strain_energy_of_the_film_without_its_guests_on_the_structures_mesh_eV": 1.57, "wavenumbers_cm-1": "222 294 645", "it_and_its_neighbours_Å": "N 0.00 0.00 -0.34; Si 0.69 0.72 1.13; Mo -0.98 -1.96 -0.20"}}, "deep": {"formation_energy_eV": {"from": "NH3 less 3/2 H2, in the gas", "rev-vdW-DF2": 3.19, "RPBE": 3.83, "BEEF-vdW": 3.58, "r²SCAN+rVV10": 3.67, "range": "0.64 eV, 18% of their mean size", "signs": "agree"}, "energy_over_that_on_the_face_eV": {"rev-vdW-DF2": 3.63, "RPBE": 3.86, "BEEF-vdW": 3.93, "r²SCAN+rVV10": 4.13, "range": "0.50 eV, 13% of their mean size", "signs": "agree"}, "in_rev-vdW-DF2": {"depth_Å": 2.86, "height_over_the_clean_face's_outermost_atoms_Å": -2.75, "nearest_neighbours_Å": {"Si": [1.78, 1.78], "Mo": [1.97]}, "bader_charge_e": -1.91, "largest_move_of_a_film_atom_Å": 0.56, "strain_energy_of_the_film_without_its_guests_on_the_structures_mesh_eV": 2.01, "wavenumbers_cm-1": "453 571 761", "it_and_its_neighbours_Å": "N 0.00 0.00 -2.75; Si 0.73 -1.26 -1.72; Si -0.73 1.26 -1.72; Mo 0.00 0.00 -4.72"}}}, "barriers": {"from the face to the shallow state": "rev-vdW-DF2's band along the straight way found no saddle, so any is too slight for it to resolve. The barrier is then about the rise from the lower state to the higher, and the way back is nearly free.", "from the shallow state to the deep state": "Unknown, which doesn't show that it's high. The search hadn't ended after 170 DFT calculations."}, "notes_on_the_results": {"doubts": ["The shallow state has one of the film's atoms 1.3 Å off its site, so its energy includes that rearrangement."]}, "run_times": ["rev-vdW-DF2 single points on a crystal at several volumes in VASP (3 atoms): 444 s on 16 vCPUs (AMD EPYC).", "RPBE single points on a crystal at several volumes in VASP (3 atoms): 72 s on 16 vCPUs (AMD EPYC).", "BEEF-vdW single points on a crystal at several volumes in VASP (3 atoms): 454 s on 16 vCPUs (AMD EPYC).", "r²SCAN+rVV10 single points on a crystal at several volumes in VASP (3 atoms): 568 s on 16 vCPUs (AMD EPYC).", "a search with the learned potential PET-MAD, 4 runs (54 to 55 atoms): 22 to 139 s each on 16 vCPUs (AMD EPYC, Intel Xeon).", "rev-vdW-DF2 relaxation of a slab in VASP, with the learned potential PET-MAD choosing the steps, 15 runs (54 to 55 atoms): 353 to 3,287 s each on 16 vCPUs (AMD EPYC, Intel Xeon).", "rev-vdW-DF2 single point on a slab in VASP, with Bader's charges by critic2, 5 runs (54 to 55 atoms): 416 to 714 s each on 16 vCPUs (AMD EPYC, Intel Xeon).", "RPBE, BEEF-vdW and r²SCAN+rVV10 single points on a slab in VASP, 4 runs (54 to 55 atoms): 1,996 to 3,654 s each on 16 vCPUs (AMD EPYC, Intel Xeon).", "rev-vdW-DF2 test for spin in VASP (54 atoms): 5,185 s on 16 vCPUs (AMD EPYC).", "rev-vdW-DF2 test for spin, force constants of a guest, and single point without it in VASP, 3 runs (55 atoms): 2,116 to 7,907 s each on 16 vCPUs (AMD EPYC).", "rev-vdW-DF2 band between two minima in VASP, with the learned potential PET-MAD choosing the steps, 2 runs (55 atoms): 2,629 to 12,657 s each on 32 vCPUs (AMD EPYC, Intel Xeon).", "rev-vdW-DF2 relaxation of a molecule, and its single points in four functionals, in VASP, 2 runs (2 to 4 atoms): 132 to 197 s each on 16 vCPUs (AMD EPYC, Intel Xeon)."]}